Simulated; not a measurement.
{"formula": "ZrVGa2", "space_group": "Pnma", "property": "magnetic ground state among collinear orders", "method": {"name": "r²SCAN", "program": "dft", "known_error": "On metals of V to Ni other than oxides and halides in our tests, it told rightly whether a magnet has a net moment or is an antiferromagnet in 82 of 96, made strong magnets' net moments 14% too large on average, and gave moments to 13 of 22 that have no magnetic order. Its competing phases and elements may have used any of our builds. Put on one zero, their energies agreed within 0.13 meV per atom in nine of ten, but about one magnetic run in fifty ended in another state."}, "notes": ["The moments are spins alone, and a site's is that within a sphere whose radius is about 0.4 of its atom's shortest bond.", "Plain r²SCAN's moments in the antiferromagnetic metals that we tested were about right where the measured ones are large, but 1 to 2 μB too high where those are about 2 μB or less. Plain r²SCAN also gives moments, small or large, to many metals that have no magnetic order."], "caution": "Some of these results are doubtful; see the notes after them.", "structure": {"cell": {"a": 7.092, "b": 3.722, "c": 10.192}, "sites": [["Zr", "4c", 0.2271, 0.25, 0.1953], ["V", "4c", 0.4517, 0.25, 0.9102], ["Ga", "4c", 0.0715, 0.25, 0.8403], ["Ga", "4c", 0.2883, 0.25, 0.4814]], "relaxed_in": "r²SCAN", "starting_structure": "a calculated one from the Alexandria database"}, "values": {"magnetic_order": "antiferromagnetic", "kind_of_order_is_decided_in_this_method": true, "net_moment_μB_per_formula_unit": 0.0, "site_moments_μB": {"Zr": [0.1, -0.1, 0.02, -0.02], "V": [1.36, -1.36]}, "list_of_orders": [{"order": "spins opposed in all of the V–V pairs at 2.63 Å and all at 4.84 Å", "energy_meV_per_magnetic_atom": -36}, {"order": "the ground state's order (spins opposed in all of the V–V pairs at 2.63 Å and half at 4.84 Å)", "energy_meV_per_magnetic_atom": -35}, {"order": "spins opposed in all of the V–V pairs at 2.63 Å and none at 4.84 Å", "energy_meV_per_magnetic_atom": -34}, {"order": "spins opposed in half of the V–V pairs at 2.63 Å and all at 4.84 Å (1.1 μB on V)", "energy_meV_per_magnetic_atom": -14.4}, {"order": "no moments", "energy_meV_per_magnetic_atom": 0}]}, "ground_state": {"method": "r²SCAN", "program": "dft", "energy_above_hull_meV_per_atom": 89}, "notes_on_the_results": {"notes": ["By their coarse meshes of k-points, the list's energies can be several meV off.", "Spins are opposed in all of the V–V pairs at 2.70 Å and in none at 3.72 Å. Only some starts reach its moments, and DFT often gives such a metal moments that the real one lacks, so this one's may not be real.", "This is the lowest state found from 13 collinear starts. The list's distances and energies, per V, are from rougher runs with fewer k-points, on the structure relaxed from parallel spins. With the two compared states relaxed and with the full k-points, this state lies 48 meV per V below the state without moments. The order that is lowest in the list ends 1.2 meV per V above this one. The list leaves out further states, from −9.7 up."]}}